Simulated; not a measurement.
{"formula": "Zr5GaSn3", "space_group": "P6_3/mcm", "property": "surface energy and work function", "of": {"face": "(1 0 -1 0)", "termination": "Sn, with Zr at 0.42 Å beneath it as cut"}, "method": {"name": "r²SCAN on a slab", "program": "dft", "known_error": "In our r²SCAN tests, work functions were 0.2 eV too low on average and up to 0.7 (37 faces of 16 crystals), and five elements' mean surface energies within 21% of measurement; compounds' are untested."}, "notes": ["The surface stress is rough: in our test on one face of a metal, it went from 0.8 to 1.9 N/m with the mesh and the thickness.", "The cut breaks 23.4 Zr–Sn (3.01 to 3.07 Å), 15.6 Zr–Zr (3.56 Å) and 7.8 Sn–Sn (3.52 Å) bonds per nm², for the two new faces together.", "The slab is bare and stoichiometric. A learned potential (PET-OMat) chose its cut and starting positions, from which r²SCAN relaxed it. A reconstruction may have been missed, and no other thickness was tried.", "The values leave out spin–orbit coupling."], "structure": {"cell": {"a": 8.697, "c": 5.892}, "sites": [["Zr", "4d", "1/3", "2/3", 0], ["Zr", "6g", 0.2647, 0, 0.25], ["Ga", "2b", 0, 0, 0], ["Sn", "6g", 0.6111, 0, 0.25]], "relaxed_in": "r²SCAN", "starting_structure": "a measured one from the Crystallography Open Database", "slab": {"atoms": 36, "thickness_A": 15.1, "surface_cell": {"a": 5.89, "b": 8.7, "gamma": 90.0}}}, "values": {"surface_energy_J_per_m2": 1.45, "work_function_eV": 4.34, "tensile_surface_stress_averaged_over_directions_N_per_m": 2.5, "outer_atoms_move_out_from_slab_middle_A": {"Sn": 0.03}}, "ground_state": {"method": "r²SCAN", "program": "dft", "energy_above_hull_meV_per_atom": 0, "magnetic_order": "none"}, "run_times": {"this_property": ["The learned potential PET-OMat, first guess at the structure, which DFT may not use (18 atoms): 11 s on 4 vCPUs (AMD EPYC).", "The learned potential PET-OMat, screening and relaxations of candidate slabs, 3 runs (at most 112 atoms): from 46 s (1 face) to 2.2 min (11 faces) on 16 vCPUs, summing to 4.5 min.", "r²SCAN relaxation in a fixed cell, 6 runs (cell with vacuum): from 34 s (36 atoms, 25 k-points, 5 steps) to 5.4 min (108 atoms, 12 k-points, 6 steps) on 16 vCPUs (AMD EPYC), summing to 15 min.", "r²SCAN single point, 10 runs: from 12 s (18 atoms, 539 k-points) to 5.6 min (108 atoms, 24 k-points, cell with vacuum) on 16 vCPUs (AMD EPYC), summing to 19 min.", "Together these used 10 vCPU-hours.", "These runs were for 6 cuts of its faces together."]}}